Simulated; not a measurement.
{"formula": "Ta4FeSi", "space_group": "P4/mcc", "property": "altermagnetism and spin splitting", "method": {"name": "r²SCAN", "program": "dft", "known_error": "Its classing of a given order agreed with a second analysis for all 137 antiferromagnets in our tests, so it is as sure as the calculated order and structure."}, "notes": ["The values leave out spin–orbit coupling.", "The remaining notes are on the crystal's structure and ground state.", "r²SCAN puts the magnetic metals Cr, Fe and Co too low in energy beside many of their compounds, so one that has been made can seem unstable, most of all where that element is among its competing phases.", "r²SCAN can give a metal moments that are too large, or that the real one lacks, and can choose the wrong order."], "values": {"is_altermagnet": false, "largest_spin_moment_within_a_sphere_μB": 1.58}, "structure": {"cell": {"a": 6.223, "c": 4.95}, "sites": [["Ta", "8m", 0.154, 0.333, 0], ["Fe", "2a", 0, 0, 0.25], ["Si", "2c", 0.5, 0.5, 0.25]], "relaxed_in": "r²SCAN", "starting_structure": "a calculated one, made by putting other elements into a structure from the Materials Project or the Crystallography Open Database and relaxing it with the learned potential PET-OMat"}, "ground_state": {"method": "r²SCAN", "program": "dft", "energy_above_hull_meV_per_atom": 43, "magnetic_order": "antiferromagnetic"}, "notes_on_the_results": {"notes": ["In the calculated order, spins are parallel out to 4.95 Å, and opposed in all of the Fe–Fe pairs at 6.22 Å and in all at 6.70 Å. The real crystal's pattern can be another.", "It isn't an altermagnet, since a translation takes one spin's atoms to the other's, which makes the two spins' bands the same at every k-point. None of the orders that were searched is one."]}}